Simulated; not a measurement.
{"formula": "SrGdFe4C4", "space_group": "P4/mmm", "property": "orbital make-up of the electronic states", "method": {"name": "r²SCAN, with Löwdin's projections of the states", "program": "our DFT code", "known_error": "In our tests on 61 crystals, our DFT code and VASP agreed within 0.05 eV on a centre and 1 point on a share nine times in ten, but another choice of orbitals often changes a share by 10 to 60% of itself, and typically moves a centre by 0.1 eV, or by 0.3 for an early metal's d and 0.7 for a metal's p."}, "notes": ["Our DFT code projects the states on free atoms' orbitals, made orthogonal by Löwdin's method, and our own script averages over energy, so counts and shares are approximate.", "A shell's centre is the mean energy of the middle 80% of its filled states, over all its element's atoms, and its marks are the means around their 10% and 90% points. Its count includes its share of the bonds, so a formally empty shell has one too.", "r²SCAN puts Gd's filled 4f states about 3 eV too high, and its empty ones too low.", "Energies are from the Fermi level, and states are counted down to −12 eV, or −17 for Gd 5d and C 2p. A shell may have gaps between its marks, so its centre is a mean and needn't be a level. Weight in a distant band can pull a mark far out, and the centre too.", "Densities of states are of both spins, and are converged to about 5%, except beside narrow peaks and in dips. Those at the Fermi level are averaged over about 0.1 eV, so beside a steep edge they take in its tail.", "The rest of the states lies in shells that aren't named, such as most elements' outer s, or in no orbital, as between the atoms. Most metals' empty p shells aren't projected on, so their neighbours' counts and shares take in part of that weight.", "The empty d shell of Sr is projected on for the shares, and not for the counts.", "The d shells of Sr and Gd are wide enough to take in part of the neighbours' states, so their weight in the filled states and at the Fermi level can be too high.", "These states are calculated without spin–orbit coupling, which would split Gd 4f.", "The remaining notes are on the crystal's structure and ground state.", "r²SCAN puts the magnetic metals Cr, Fe and Co too low in energy beside many of their compounds, so one that has been made can seem unstable, most of all where that element is among its competing phases.", "r²SCAN can give a metal moments that are too large, or that the real one lacks, and can choose the wrong order."], "caution": "The crystal's structure or ground state is in some doubt; see the notes after the results.", "structure": {"cell": {"a": 3.469, "c": 10.08}, "sites": [["Sr", "1a", 0, 0, 0], ["Gd", "1d", 0.5, 0.5, 0.5], ["Fe", "4i", 0, 0.5, 0.2627], ["C", "2g", 0, 0, 0.3441], ["C", "2h", 0.5, 0.5, 0.1826]], "relaxed_in": "r²SCAN", "starting_structure": "a calculated one, made by putting other elements into a structure from the Materials Project or the Crystallography Open Database and relaxing it with the learned potential PET-OMat"}, "values": {"filled_shells": {"Gd 5d": {"electrons_per_atom": 2.1, "centre_eV": null, "lower_mark_eV": null, "upper_mark_eV": -0.5}, "Gd 4f": {"electrons_per_atom": 7.1, "centre_eV": -5.27, "lower_mark_eV": -5.4, "upper_mark_eV": -5.0}, "Fe 3d": {"electrons_per_atom": 6.8, "centre_eV": -2.52, "lower_mark_eV": -5.5, "upper_mark_eV": -0.5}, "C 2p": {"electrons_per_atom": 3.4, "centre_eV": -4.59, "lower_mark_eV": -6.2, "upper_mark_eV": -2.7}}, "states_at_the_fermi_level_per_eV_per_atom": 0.44, "mean_states_per_eV_per_atom_in_ranges_from_the_fermi_level": {"−1.5 to 0 eV": 0.78, "−0.3 to 0 eV": 0.53, "0 to 0.3 eV": 0.43, "0 to 1.5 eV": 0.52}, "shares_at_the_fermi_level_percent": {"Fe 3d": 67, "C 2p": 13, "Gd 5d": 8, "Sr 4d": 5, "Gd 4f": 2, "the rest": 5}, "states_at_the_fermi_level_per_eV_per_atom_of_its_element": {"Sr 4d": 0.22, "Gd 5d": 0.35, "Gd 4f": 0.078, "Fe 3d": 0.74, "C 2p": 0.15}}, "ground_state": {"method": "r²SCAN", "program": "our DFT code", "energy_above_hull_meV_per_atom": 151, "magnetic_order": "ferrimagnetic", "kind_of_order_is_decided_in_this_method": false}, "notes_on_the_results": {"notes": ["Part of Gd 5d lies far down, among the s bands, which pull its lower mark down to −10.2 eV, and can pull its centre too, which comes out at −3.43 eV, so neither is given as a value.", "Within 1.5 eV of the Fermi level the density of states, per eV and atom and averaged over about 0.1 eV, is highest (1.09) at −0.70 eV. It stays above half of that from −2.03 to −0.18 eV, which reaches beyond those 1.5 eV. Within 1.5 eV of the Fermi level it is lowest (0.33) at +0.45 eV.", "The remaining notes are on the crystal's structure and ground state.", "The magnetic order is undecided, since the lowest states are too close to rank with confidence."]}, "run_times": {"this_property": ["Our DFT code, r²SCAN single point with density of states, 2 runs (10 atoms, 400 k-points, 2,527-point k-mesh for the density of states, spin-polarised): 2.2 to 2.5 min each on 16 vCPUs (Intel Xeon).", "Of these, the runs added for the analysis of the shells (methods run: r²SCAN) used 41 vCPU-minutes.", "Of these, the runs added for the analysis of the Fermi level (methods run: r²SCAN) used 36 vCPU-minutes.", "A calculation may also rest on runs that weren't added for it."]}}